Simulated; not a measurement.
{"formula": "Fr2NpI6", "space_group": "Fm-3m", "property": "orbital make-up of the electronic states", "method": {"name": "r²SCAN+U (U = 1 eV on Np), with Löwdin's projections of the states", "program": "dft", "known_error": "We haven't tested it with a U on an f shell, and without a U another choice of orbitals often changes a share by 10 to 60% of itself, and typically moves a centre by 0.1 eV, or by 0.3 for an early metal's d and 0.7 for a metal's p."}, "notes": ["The DFT code projects the states on free atoms' orbitals, made orthogonal by Löwdin's method, and our own script averages over energy, so counts and shares are approximate.", "A shell's centre is the mean energy of the middle 80% of its filled states, over all its element's atoms, and its marks are the means around their 10% and 90% points. Its count includes its share of the bonds, so a formally empty shell has one too.", "Energies are from the valence-band top, and states are counted down to −12 eV, or −17 for Np 6d and I 5p. A shell may have gaps between its marks, so its centre is a mean and needn't be a level. Weight in a distant band can pull a mark far out, and the centre too.", "The U lowers the filled states of the shell that it acts on and raises the empty ones, so these figures depend on its size.", "In reality the 5f states of Np are much changed by spin–orbit coupling and by correlation, which are left out, so their figures are only a rough guide.", "The shares of the highest filled and the lowest empty state are means over any states that are degenerate with them. Those within 0.3 eV can differ, since a flatter band nearby can outweigh that state.", "The rest of the states lies in shells that aren't named, such as most elements' outer s, or in no orbital, as between the atoms. Most metals' empty p shells aren't projected on, so their neighbours' counts and shares take in part of that weight.", "The d shell of Np is wide enough to take in part of the neighbours' states, so its weight in the filled states can be too high.", "These states are calculated without spin–orbit coupling, which would split I 5p.", "The remaining notes are on the crystal's structure and ground state.", "Nearly all the compounds of Fr from which the hull is built are copies of like elements' compounds, so a missing competing phase is likelier than usual.", "The ground state's moments on neptunium are the spins alone, without the orbital moments that spin–orbit coupling brings. The real moments on neptunium, and their order, may be quite different, or they may vanish.", "With spin–orbit coupling a gap in r²SCAN+U is usually too narrow, so it needn't be nearer the real one than the gap without.", "r²SCAN+U can choose the wrong magnetic order, or give one to a crystal that really has none."], "caution": "The crystal's structure or ground state is in some doubt; see the notes after the results.", "values": {"filled_shells": {"Np 6d": {"electrons_per_atom": 2.4, "centre_eV": null, "lower_mark_eV": null, "upper_mark_eV": -1.3}, "Np 5f": {"electrons_per_atom": 3.9, "centre_eV": -1.29, "lower_mark_eV": -1.7, "upper_mark_eV": -0.5}, "I 5p": {"electrons_per_atom": 5.3, "centre_eV": -1.16, "lower_mark_eV": -2.1, "upper_mark_eV": -0.3}}, "shares_within_0.3_eV_of_the_valence_band_top_percent": {"I 5p": 97, "Np 5f": 2, "the rest": 1}, "shares_within_0.3_eV_of_the_conduction_band_bottom_percent": {"Np 5f": 80, "I 5p": 18, "the rest": 1}, "shares_of_the_highest_filled_state_percent": {"I 5p": 100}, "shares_of_the_lowest_empty_state_percent": {"Np 5f": 85, "I 5p": 13, "the rest": 2}}, "structure": {"cell": {"a": 12.104}, "sites": [["Fr", "8c", 0.25, 0.25, 0.25], ["Np", "4a", 0, 0, 0], ["I", "24e", 0.2482, 0, 0]], "relaxed_in": "r²SCAN+U (U = 1 eV on Np)", "starting_structure": "a guess, made by putting other elements into another crystal's structure, with its cell estimated from like compounds, by learned potentials and a fit to DFT's volumes"}, "ground_state": {"method": "r²SCAN+U", "program": "dft", "energy_above_hull_meV_per_atom": 0, "magnetic_order": "antiferromagnetic"}, "notes_on_the_results": {"notes": ["Part of Np 6d lies far down, among the s bands, which pull its lower mark down to −11.3 eV, and can pull its centre too, which comes out at −2.91 eV, so neither is given as a value.", "The remaining notes are on the crystal's structure and ground state.", "The electrons with a U may settle in several states, and this is the lowest that a search found in this cell.", "The ground state's band edges weren't searched for again with spin–orbit coupling, so its gap with that may be too wide."]}, "run_times": {"this_property": ["r²SCAN+U single point with density of states (18 atoms, 3×3×3 k-mesh, 245-point k-mesh for the density of states, spin-polarised): 1.8 min on 16 vCPUs (Intel Xeon)."]}}